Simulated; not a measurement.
{"material": "Pnma NiGe(001) on P6/mmm CoSn(10-10)", "family": "joints between two conductors", "design": {"substrate": "CoSn", "film": "NiGe", "fit": 1}, "method": "One abrupt interface between two stoichiometric slabs in vacuum, at 0 K, with the film strained to the substrate. Indices are on the axes of each space group's standard setting. Each crystal was relaxed beforehand in r²SCAN+rVV10 in VASP. The learned potential PET-MAD ranked its faces and endings, and with D3 chose the arrangement, and but for magnetic metals and some other magnets set the film's thinning and inner displacements and each slab's far face, which DFT holds as they are. r²SCAN+rVV10 in our DFT code (PAW, 480 eV, dipole correction) relaxed up to 6 Å on each side of the interface, and the same atoms of each slab alone, for up to three pairs of endings. The values are those of the pair with the highest work of separation less the cost of its two cuts, which is the potential's less what the bare slabs gain in DFT.", "check_against_measurements": {"summary": "The works were compared with published values for 30 pairs. The 6 pairs of solid elements, whose values rest on estimated surface energies, were 0.27 J/m² off (root mean square), but the 24 of a metal on a carbide, nitride or boride, mostly measured as liquid drops and then raised by 28% (the median by which the solid metals' calculated surface energies exceed their liquids' measured surface tensions), were 1.3 J/m² too high on average, and their differences hardly beat predicting none (1.15 against 1.26 J/m²). The work functions of 41 faces, nearly all of elements, were 0.31 eV off, and 0.11 eV too low on average. Works between other compounds, and the distance, are unchecked. About a fifth of the library was added after this comparison: most of its magnets, ordered alloys and semimetals, every crystal of over 24 atoms, and those with Pr, Nd or a noble gas.", "properties": {"work of separation": {"bar": "missed, with an error in a change of 1.18 J/m², against a bar of 0.45 and 1.44 for predicting no change", "least_change_taken_as_resolved": "1.45 J/m²"}, "contact potential": {"bar": "missed, with an error in a change of 0.41 eV, against a bar of 0.30 and 0.82 for predicting no change", "least_change_taken_as_resolved": "0.45 eV"}}}, "warnings": ["CoSn is taken to have no magnetic order, and so has no spin here, whether or not r²SCAN would give it a moment.", "Nothing tests how far the two crystals would react in time, or whether this interface could be grown. Other faces, endings or oxygen contents can give very different values."], "substrate": {"formula": "CoSn", "space_group": "P6/mmm", "lattice_lengths_A": [5.231, 5.231, 4.174], "face": "(10-10)", "cells_in_the_ending": 1, "outer_planes_before_relaxing": "CoSn, Sn at 1.5 Å, Co₂ at 2.3 Å", "on_the_relaxed_bare_face": "each element's outermost atom lies at a depth of 0.0 Å for Co and 0.0 Å for Sn", "bare_work_function_eV": 4.37}, "film": {"formula": "NiGe", "space_group": "Pnma", "lattice_lengths_A": [5.315, 3.426, 5.777], "face": "(001)", "cells_in_the_ending": 1, "outer_planes_before_relaxing": "Ge, Ni at 0.6 Å, Ni at 1.3 Å, Ge at 1.9 Å", "on_the_relaxed_bare_face": "each element's outermost atom lies at a depth of 0.0 Å for Ge and 0.8 Å for Ni", "note": "The lattice lengths are the unstrained crystal's, and the bare levels the strained film's.", "bare_work_function_eV": 4.65}, "fit": "5 cells of NiGe(001) on 4 of CoSn(10-10), with [100] along [1-210], in 87.3 Å² and 152 atoms; the film is strained by −1.6% and −2.5% in the plane and +2.5% along its normal", "values": {"work_of_separation_J_per_m2": 2.82, "shortest_distance_across_A": 2.18, "contact_potential_eV": 0.28}, "standard_errors": {}, "definitions": {"work_of_separation_J_per_m2": "The energy to part the interface into two relaxed slabs, with the film still strained.", "shortest_distance_across_A": "The shortest distance between an atom of the substrate and one of the film.", "contact_potential_eV": "The film's work function less the substrate's, on the bare faces that join."}, "search": ["the learned potential PET-MAD, with D3's dispersion, relaxed 32 placings of 2 pairs of endings, and has a work of separation of 3.01 J/m² for this one", "CoSn ends, before relaxing and in one cell of its face, in CoSn, Sn at 1.5 Å, Co₂ at 2.3 Å", "NiGe ends, before relaxing and in one cell of its face, in Ge, Ni at 0.6 Å, Ni at 1.3 Å, Ge at 1.9 Å"], "other_endings": ["in the same DFT with CoSn ending in Sn, Co₂ at 0.8 Å, Sn at 1.5 Å, which ranks 0.12 J/m² behind: contact potential +0.33 eV and work of separation 2.69 J/m², with a bare work function of 4.32 eV for CoSn and Ge–Co nearest across (its joined cell's furthest atom, of Co, moved 0.52 Å)"], "bonding": "shortest distance across 2.18 Å (Ge–Co, the film's atom first); contacts within 1.17 times their covalent radii and 0.7 Å of both atoms' shortest: Ge–Co 9.2 per nm² at 2.18–2.71 Å, Ni–Sn 6.9 per nm² at 2.53–2.92 Å, Ni–Co 6.9 per nm² at 2.62–2.71 Å, Ge–Sn 3.4 per nm² at 2.90–2.98 Å", "structure": {"cell_A": [[0.0, 5.231, 0.0], [-16.697, 0.0, 0.0], [0.0, 0.0, 38.4]], "symbols": "Sn Co Co Sn Co Sn Sn Co Co Sn Co Sn Sn Co Co Sn Co Sn Sn Co Co Sn Co Sn Sn Co Co Sn Co Sn Sn Co Co Sn Co Sn Sn Co Co Sn Co Sn Sn Co Co Sn Co Sn Sn Co Co Sn Co Sn Sn Co Co Sn Co Sn Sn Co Co Sn Co Sn Sn Co Co Sn Co Sn Ge Ni Ni Ge Ge Ni Ni Ge Ge Ni Ni Ge Ge Ni Ni Ge Ge Ni Ni Ge Ge Ni Ni Ge Ge Ni Ni Ge Ge Ni Ni Ge Ge Ni Ni Ge Ge Ni Ni Ge Ge Ni Ni Ge Ge Ni Ni Ge Ge Ni Ni Ge Ge Ni Ni Ge Ge Ni Ni Ge Ge Ni Ni Ge Ge Ni Ni Ge Ge Ni Ni Ge Ge Ni Ni Ge Ge Ni Ni Ge", "substrate_atoms": 72, "positions_from_the_learned_potential_A": [[-10.44, 5.23, 6.99], [-12.53, 1.23, 7.93], [-12.53, 4.0, 7.92], [-10.44, 2.61, 8.42], [-12.52, 2.62, 10.03], [-12.52, 0.0, 10.12], [-10.44, 2.62, 11.53], [-12.52, 3.92, 12.32], [-12.52, 1.31, 12.32], [-10.44, 5.23, 13.08], [-12.51, 5.22, 14.56], [-12.5, 2.61, 14.54], [-10.42, 5.22, 16.08], [-12.54, 1.28, 16.78], [-12.54, 3.91, 16.78], [-10.53, 2.6, 17.54], [-12.69, 2.57, 19.07], [-12.7, 5.23, 19.0], [-6.26, 5.23, 6.99], [-8.35, 1.23, 7.93], [-8.35, 4.0, 7.92], [-6.26, 2.61, 8.42], [-8.35, 2.62, 10.03], [-8.34, 0.0, 10.12], [-6.26, 2.62, 11.53], [-8.35, 3.92, 12.32], [-8.35, 1.31, 12.32], [-6.26, 5.23, 13.08], [-8.32, 0.01, 14.61], [-8.3, 2.61, 14.6], [-6.26, 0.01, 16.19], [-8.34, 1.33, 16.9], [-8.34, 3.89, 16.87], [-6.26, 2.63, 17.9], [-8.63, 2.62, 19.12], [-8.61, 0.01, 19.09], [-2.09, 5.23, 6.99], [-4.18, 1.23, 7.93], [-4.18, 4.0, 7.92], [-2.09, 2.61, 8.42], [-4.18, 2.62, 10.03], [-4.17, 0.0, 10.12], [-2.09, 2.62, 11.53], [-4.17, 3.92, 12.32], [-4.17, 1.31, 12.32], [-2.09, 5.23, 13.08], [-4.2, 0.01, 14.61], [-4.22, 2.61, 14.6], [-2.1, 5.22, 16.08], [-4.17, 1.33, 16.91], [-4.18, 3.89, 16.87], [-1.98, 2.6, 17.54], [-3.89, 2.63, 19.11], [-3.9, 0.01, 19.09], [-14.61, 5.23, 6.99], [-0.0, 1.23, 7.93], [-0.0, 4.0, 7.92], [-14.61, 2.61, 8.42], [-0.0, 2.62, 10.03], [-16.69, 0.0, 10.12], [-14.61, 2.62, 11.53], [0.0, 3.92, 12.32], [0.0, 1.31, 12.32], [-14.61, 5.23, 13.08], [-0.01, 5.22, 14.56], [-0.01, 2.61, 14.54], [-14.61, 5.22, 16.02], [-16.68, 1.28, 16.78], [-16.68, 3.91, 16.78], [-14.61, 2.6, 17.45], [-16.52, 2.57, 19.07], [-16.51, 5.23, 19.0], [-16.27, 0.42, 31.41], [-1.24, 4.16, 30.76], [-1.24, 1.49, 30.19], [-16.27, 3.04, 29.58], [-1.24, 5.09, 28.55], [-16.27, 1.44, 27.88], [-16.27, 4.04, 27.26], [-1.24, 2.46, 26.55], [-16.24, 0.41, 25.58], [-1.13, 4.05, 24.82], [-1.18, 1.44, 24.21], [-16.22, 2.94, 23.36], [-1.27, 4.99, 22.48], [-16.54, 1.39, 21.48], [-16.23, 3.99, 21.21], [-1.6, 2.68, 20.43], [-2.91, 0.42, 31.41], [-4.58, 4.16, 30.76], [-4.58, 1.49, 30.19], [-2.91, 3.04, 29.58], [-4.58, 5.09, 28.55], [-2.91, 1.44, 27.88], [-2.91, 4.04, 27.26], [-4.58, 2.46, 26.55], [-2.79, 0.43, 25.62], [-4.48, 4.13, 25.0], [-4.51, 1.5, 24.39], [-2.86, 3.04, 23.59], [-4.51, 5.11, 22.78], [-2.84, 1.41, 21.96], [-3.22, 4.02, 21.27], [-4.84, 2.29, 21.04], [-6.25, 0.42, 31.41], [-7.92, 4.16, 30.76], [-7.92, 1.49, 30.19], [-6.25, 3.04, 29.58], [-7.92, 5.09, 28.55], [-6.25, 1.44, 27.88], [-6.25, 4.04, 27.26], [-7.92, 2.46, 26.55], [-6.25, 0.43, 25.62], [-8.03, 4.13, 24.99], [-7.99, 1.5, 24.39], [-6.25, 3.12, 23.89], [-7.99, 5.11, 22.78], [-6.25, 1.36, 22.49], [-6.25, 4.08, 21.65], [-7.65, 2.29, 21.03], [-9.59, 0.42, 31.41], [-11.26, 4.16, 30.76], [-11.26, 1.49, 30.19], [-9.59, 3.04, 29.58], [-11.26, 5.09, 28.55], [-9.59, 1.44, 27.88], [-9.59, 4.04, 27.26], [-11.26, 2.46, 26.55], [-9.71, 0.44, 25.62], [-11.35, 4.05, 24.81], [-11.33, 1.44, 24.21], [-9.64, 3.03, 23.58], [-11.23, 5.0, 22.47], [-9.66, 1.41, 21.94], [-9.28, 4.02, 21.27], [-10.91, 2.68, 20.43], [-12.93, 0.42, 31.41], [-14.6, 4.16, 30.76], [-14.6, 1.49, 30.19], [-12.93, 3.04, 29.58], [-14.6, 5.09, 28.55], [-12.93, 1.44, 27.88], [-12.93, 4.04, 27.26], [-14.6, 2.46, 26.55], [-12.96, 0.4, 25.58], [-14.61, 4.04, 24.78], [-14.59, 1.44, 24.27], [-12.98, 2.96, 23.36], [-14.6, 0.06, 22.36], [-12.67, 1.4, 21.49], [-12.98, 3.99, 21.21], [-14.6, 2.44, 20.45]], "relaxed_positions_A": [[-10.44, 5.23, 6.99], [-12.53, 1.23, 7.93], [-12.53, 4.0, 7.92], [-10.44, 2.61, 8.42], [-12.52, 2.62, 10.03], [-12.52, 0.0, 10.12], [-10.44, 2.62, 11.53], [-12.52, 3.92, 12.32], [-12.52, 1.31, 12.32], [-10.44, 5.23, 13.08], [-12.51, 5.21, 14.57], [-12.52, 2.6, 14.54], [-10.42, 5.21, 16.08], [-12.54, 1.28, 16.78], [-12.54, 3.9, 16.8], [-10.52, 2.59, 17.56], [-12.67, 2.52, 19.08], [-12.64, 5.2, 19.0], [-6.26, 5.23, 6.99], [-8.35, 1.23, 7.93], [-8.35, 4.0, 7.92], [-6.26, 2.61, 8.42], [-8.35, 2.62, 10.03], [-8.34, 0.0, 10.12], [-6.26, 2.62, 11.53], [-8.35, 3.92, 12.32], [-8.35, 1.31, 12.32], [-6.26, 5.23, 13.08], [-8.32, 0.01, 14.6], [-8.32, 2.61, 14.59], [-6.26, 0.0, 16.18], [-8.35, 1.33, 16.89], [-8.36, 3.89, 16.85], [-6.27, 2.64, 17.9], [-8.56, 2.63, 19.1], [-8.56, 0.01, 19.09], [-2.09, 5.23, 6.99], [-4.18, 1.23, 7.93], [-4.18, 4.0, 7.92], [-2.09, 2.61, 8.42], [-4.18, 2.62, 10.03], [-4.17, 0.0, 10.12], [-2.09, 2.62, 11.53], [-4.17, 3.92, 12.32], [-4.17, 1.31, 12.32], [-2.09, 5.23, 13.08], [-4.2, 0.01, 14.6], [-4.21, 2.62, 14.59], [-2.1, 5.22, 16.08], [-4.17, 1.34, 16.88], [-4.16, 3.89, 16.84], [-2.01, 2.59, 17.56], [-3.97, 2.65, 19.09], [-3.96, 0.02, 19.09], [-14.61, 5.23, 6.99], [-0.0, 1.23, 7.93], [-0.0, 4.0, 7.92], [-14.61, 2.61, 8.42], [-0.0, 2.62, 10.03], [-16.69, 0.0, 10.12], [-14.61, 2.62, 11.53], [0.0, 3.92, 12.32], [0.0, 1.31, 12.32], [-14.61, 5.23, 13.08], [-0.02, 5.21, 14.57], [-0.01, 2.6, 14.54], [-14.61, 5.2, 16.04], [-16.69, 1.28, 16.78], [-16.68, 3.9, 16.8], [-14.61, 2.59, 17.48], [-16.55, 2.52, 19.08], [-16.57, 5.2, 19.0], [-16.26, 0.43, 31.45], [-1.24, 4.17, 30.8], [-1.24, 1.5, 30.23], [-16.26, 3.06, 29.61], [-1.24, 5.1, 28.59], [-16.27, 1.45, 27.92], [-16.26, 4.05, 27.29], [-1.24, 2.47, 26.59], [-16.22, 0.43, 25.61], [-1.1, 4.06, 24.85], [-1.16, 1.44, 24.23], [-16.2, 2.97, 23.37], [-1.24, 4.99, 22.47], [-16.57, 1.44, 21.51], [-16.18, 4.01, 21.21], [-1.62, 2.7, 20.43], [-2.9, 0.43, 31.45], [-4.58, 4.17, 30.8], [-4.58, 1.5, 30.23], [-2.91, 3.06, 29.61], [-4.58, 5.1, 28.59], [-2.91, 1.45, 27.92], [-2.91, 4.05, 27.29], [-4.58, 2.47, 26.59], [-2.77, 0.44, 25.64], [-4.48, 4.14, 25.03], [-4.49, 1.51, 24.42], [-2.85, 3.08, 23.63], [-4.5, 5.12, 22.8], [-2.79, 1.44, 22.02], [-3.21, 4.04, 21.28], [-4.81, 2.27, 21.06], [-6.24, 0.43, 31.45], [-7.92, 4.17, 30.8], [-7.92, 1.5, 30.23], [-6.25, 3.06, 29.61], [-7.92, 5.1, 28.59], [-6.25, 1.45, 27.92], [-6.25, 4.05, 27.29], [-7.92, 2.47, 26.59], [-6.25, 0.46, 25.65], [-8.02, 4.14, 25.03], [-8.01, 1.51, 24.42], [-6.25, 3.15, 23.89], [-7.99, 5.12, 22.79], [-6.25, 1.37, 22.52], [-6.24, 4.1, 21.64], [-7.67, 2.28, 21.06], [-9.58, 0.43, 31.45], [-11.25, 4.17, 30.8], [-11.25, 1.5, 30.23], [-9.58, 3.06, 29.61], [-11.26, 5.1, 28.59], [-9.59, 1.45, 27.92], [-9.59, 4.05, 27.29], [-11.26, 2.47, 26.59], [-9.72, 0.44, 25.64], [-11.38, 4.06, 24.85], [-11.35, 1.44, 24.22], [-9.65, 3.07, 23.61], [-11.26, 5.0, 22.47], [-9.7, 1.44, 21.99], [-9.29, 4.04, 21.28], [-10.9, 2.7, 20.43], [-12.92, 0.43, 31.45], [-14.59, 4.17, 30.8], [-14.59, 1.5, 30.23], [-12.92, 3.06, 29.61], [-14.59, 5.1, 28.59], [-12.93, 1.45, 27.92], [-12.92, 4.05, 27.29], [-14.6, 2.47, 26.59], [-12.97, 0.42, 25.61], [-14.61, 4.04, 24.82], [-14.59, 1.45, 24.29], [-12.99, 2.98, 23.38], [-14.6, 0.15, 22.33], [-12.64, 1.44, 21.52], [-13.02, 4.01, 21.2], [-14.6, 2.43, 20.45]], "largest_force_eV_per_A": 0.038}, "run_times": ["structure search with the learned potential PET-MAD and D3 (152 atoms): 233 s on 16 vCPUs (AMD EPYC).", "r²SCAN+rVV10 relaxation of a slab in our DFT code, 5 runs (72 to 152 atoms): 102 to 851 s each on 16 vCPUs (AMD EPYC).", "r²SCAN+rVV10 single point of a slab in our DFT code, 5 runs (72 to 152 atoms): 66 to 443 s each on 16 vCPUs (AMD EPYC, Intel Xeon)."]}